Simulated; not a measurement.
{"material": "amorphous Hf₉₁Ta₉ oxide", "family": "amorphous high-κ oxides", "design": {"base": "Hf", "second": "Ta", "second_percent": 9, "third": null, "third_percent": 0, "fourth": null, "fourth_percent": 0, "nitrogen": 0}, "nominal_atomic_percent": {"Hf": 29.89, "O": 67.16, "Ta": 2.96}, "method": "One cell of this glass, which learned potentials quenched from the melt and DFT then relaxed. One cell's values scatter about the glass's. Springs kept the hot anions from pairing. So fast a quench leaves more disorder than a real glass has, and the composition may really crystallise or unmix. VASP then calculated the cells in r²SCAN+rVV10 at one k-point, without spin. A cell counts as relaxed if no force is over 0.15 eV/Å. A learned potential proposes how the ions follow a strain or a field, and directions in which it slides are pinned. That can leave one cell's modulus a fifth too high. The moduli are Voigt's averages, an upper bound. Neighbours are counted within 1.32 times the cation's usual distance to its three nearest anions, and their means are over the cations. The mean bond length averages each kind of bond's median. The formation energy is from the elements' crystals and molecules, whose runs had their own cutoff and k-meshes, with no correction. The electrons' responses are plain r²SCAN's. The spectrum is of independent electrons on a finer mesh, with the empty bands raised by HSE06's shift. Tauc's line is fitted where α is 30,000 to 200,000 per cm, and no gap is given where it ends well below the cells' lowest transitions. The index is at 633 nm, from ε∞ in a finite field, with that spectrum's dispersion.", "check_against_measurements": {"summary": "Against measurements on dense films and bulk glasses of oxides and oxynitrides, this method's mean error, and its root-mean-square error in a change, were: density 1% low and 5% (45 cases); Young's modulus 18% low and 21% (29 cases); index 1% high and 3% (34 cases); dielectric constant κ 3% low and 37% (76 cases); Tauc gap 13% low and 23% (31 cases, and 1 with no value). Over amorphous materials of all sorts, they were 1% high and 2% for 50 bond lengths, and 1% high and 13% for 53 coordination numbers. No formation energy or thermal conductivity was compared.", "properties": {"density": {"bar": "met", "least_change_taken_as_resolved": "12%"}, "Young's modulus": {"bar": "missed, with an error in a change of 21% (23% among films), against a bar of 11% and 64% for predicting no change", "least_change_taken_as_resolved": "26%"}, "refractive index": {"bar": "missed, with an error in a change of 4.1% among films, against a bar of 3.5% and 19% for predicting no change", "least_change_taken_as_resolved": "7%"}, "dielectric constant κ": {"bar": "missed, with an error in a change of 37% (45% among films), against a bar of 15% and 90% for predicting no change", "least_change_taken_as_resolved": "57%"}, "Tauc gap": {"bar": "missed, with an error in a change of 23%, against a bar of 9% and 39% for predicting no change", "least_change_taken_as_resolved": "26%"}, "mean bond length": {"bar": "missed, with an error in a change of 2.7% among films, against a bar of 2% and 22% for predicting no change", "least_change_taken_as_resolved": "4%"}, "mean coordination number": {"bar": "missed, with an error in a change of 13% (15% among films), against a bar of 10% and 69% for predicting no change", "least_change_taken_as_resolved": "17%"}}}, "atoms_in_the_cell": {"Hf": 30, "O": 65, "Ta": 2}, "density_g_per_cm3": 9.435, "youngs_modulus_gpa": 153.152, "mean_coordination": 6.375, "mean_bond_length_angstrom": 2.102, "formation_energy_ev_per_atom": -3.695, "static_dielectric_constant": 17.739, "refractive_index": 2.102, "tauc_gap_ev": 5.288, "bulk_modulus_gpa": 153.983, "shear_modulus_gpa": 57.393, "electronic_dielectric_constant": 4.287, "hse06_gap_between_levels_at_gamma_ev": 5.263, "failures": [], "structure_from_the_learned_potential": {"cubic_cell_side_angstrom": 10.613, "positions_angstrom": {"Hf": [[6.14, 8.67, 0.438], [9.965, 8.991, 5.865], [2.436, 9.94, 5.561], [7.402, 10.136, 3.798], [9.546, 6.072, 2.845], [10.403, 9.593, 2.647], [2.917, 10.381, 1.785], [10.135, 5.794, 6.771], [7.012, 0.574, 7.072], [8.944, 0.933, 10.283], [4.643, 5.852, 9.531], [2.934, 5.06, 6.746], [5.047, 8.688, 7.245], [4.959, 8.097, 3.884], [1.995, 5.143, 3.897], [7.539, 7.149, 8.271], [1.939, 7.579, 8.377], [10.445, 2.218, 3.156], [8.331, 3.652, 1.318], [7.225, 5.95, 5.348], [3.36, 2.115, 4.142], [1.679, 0.111, 8.881], [10.147, 1.584, 6.976], [9.884, 8.031, 10.491], [4.227, 2.185, 7.51], [7.696, 3.69, 8.506], [5.786, 1.351, 0.714], [5.309, 5.113, 2.048], [2.288, 7.111, 1.445], [3.096, 2.652, 10.476]], "O": [[4.302, 4.371, 0.359], [3.613, 8.367, 2.418], [0.747, 8.89, 9.32], [0.773, 10.518, 6.814], [10.249, 4.282, 2.342], [1.334, 5.545, 8.189], [6.801, 1.215, 5.124], [9.221, 5.802, 4.788], [4.699, 10.099, 0.68], [5.043, 0.21, 7.329], [10.549, 1.022, 9.018], [9.552, 7.802, 1.835], [2.453, 1.956, 8.478], [7.771, 5.47, 2.101], [5.859, 6.33, 3.805], [0.981, 6.611, 3.049], [2.236, 0.669, 0.06], [4.814, 3.358, 3.618], [6.191, 9.202, 5.124], [0.736, 7.596, 6.673], [5.478, 7.874, 9.164], [3.913, 4.213, 8.396], [8.751, 7.518, 6.562], [1.089, 0.676, 2.602], [6.391, 0.96, 2.693], [2.943, 7.01, 10.155], [3.043, 1.158, 5.953], [3.326, 5.597, 2.386], [3.43, 0.064, 3.777], [3.811, 8.515, 5.529], [9.653, 6.61, 8.776], [6.439, 8.845, 2.519], [9.648, 2.078, 1.101], [10.415, 2.245, 5.178], [8.084, 5.215, 7.132], [7.421, 2.498, 10.362], [6.118, 6.95, 6.695], [6.805, 4.071, 5.109], [3.378, 5.934, 5.019], [8.895, 0.068, 6.234], [1.082, 4.907, 5.728], [6.354, 3.318, 1.81], [9.178, 0.467, 3.222], [8.976, 8.74, 4.115], [7.911, 7.98, 10.14], [3.791, 1.799, 1.66], [3.684, 3.398, 5.92], [5.459, 6.692, 0.831], [1.313, 3.68, 10.451], [8.395, 1.634, 8.166], [1.407, 8.927, 1.417], [6.259, 2.623, 7.512], [7.042, 9.252, 7.747], [0.863, 9.306, 4.451], [7.12, 10.55, 0.029], [10.001, 3.807, 7.924], [4.758, 1.883, 9.666], [3.702, 6.753, 7.693], [1.814, 3.135, 3.506], [6.589, 5.352, 9.122], [9.712, 9.958, 0.588], [8.999, 4.458, 10.179], [0.524, 6.338, 0.258], [2.921, 9.325, 7.802], [8.401, 2.915, 3.299]], "Ta": [[0.165, 4.843, 9.649], [6.638, 2.663, 3.861]]}}, "structure_relaxed_by_dft": {"cubic_cell_side_angstrom": 10.594, "positions_angstrom": {"Hf": [[6.131, 8.645, 0.441], [9.946, 8.976, 5.846], [2.429, 9.921, 5.549], [7.383, 10.119, 3.799], [9.533, 6.07, 2.839], [10.38, 9.576, 2.637], [2.909, 10.356, 1.779], [10.122, 5.78, 6.746], [6.995, 0.57, 7.064], [8.921, 0.931, 10.256], [4.629, 5.834, 9.524], [2.947, 5.055, 6.725], [5.032, 8.672, 7.242], [4.947, 8.079, 3.883], [1.992, 5.129, 3.886], [7.523, 7.14, 8.266], [1.94, 7.56, 8.36], [10.432, 2.213, 3.14], [8.319, 3.653, 1.305], [7.219, 5.959, 5.353], [3.369, 2.111, 4.129], [1.68, 0.106, 8.864], [10.13, 1.585, 6.968], [9.876, 8.026, 10.472], [4.214, 2.176, 7.495], [7.679, 3.687, 8.486], [5.772, 1.344, 0.718], [5.302, 5.094, 2.058], [2.284, 7.094, 1.447], [3.086, 2.649, 10.457]], "O": [[4.296, 4.347, 0.368], [3.605, 8.35, 2.413], [0.753, 8.874, 9.301], [0.771, 10.494, 6.795], [10.243, 4.277, 2.336], [1.338, 5.533, 8.167], [6.778, 1.219, 5.115], [9.215, 5.8, 4.78], [4.689, 10.075, 0.68], [5.024, 0.209, 7.309], [10.516, 0.988, 8.996], [9.539, 7.793, 1.827], [2.431, 1.955, 8.454], [7.761, 5.469, 2.091], [5.852, 6.318, 3.803], [0.978, 6.601, 3.043], [2.237, 0.663, 0.059], [4.809, 3.384, 3.599], [6.187, 9.181, 5.134], [0.731, 7.581, 6.659], [5.468, 7.856, 9.157], [3.896, 4.198, 8.391], [8.723, 7.508, 6.549], [1.083, 0.669, 2.588], [6.368, 0.956, 2.697], [2.93, 6.987, 10.135], [3.033, 1.161, 5.943], [3.312, 5.578, 2.375], [3.412, 0.057, 3.774], [3.811, 8.506, 5.526], [9.651, 6.599, 8.755], [6.42, 8.826, 2.522], [9.623, 2.07, 1.098], [10.381, 2.232, 5.162], [8.073, 5.213, 7.126], [7.403, 2.495, 10.336], [6.103, 6.944, 6.694], [6.817, 4.071, 5.108], [3.374, 5.947, 5.002], [8.867, 0.06, 6.22], [1.097, 4.89, 5.72], [6.349, 3.308, 1.803], [9.153, 0.467, 3.22], [8.953, 8.71, 4.101], [7.901, 7.965, 10.131], [3.788, 1.791, 1.669], [3.689, 3.393, 5.893], [5.443, 6.676, 0.833], [1.315, 3.678, 10.423], [8.38, 1.65, 8.138], [1.398, 8.906, 1.4], [6.238, 2.621, 7.502], [7.035, 9.239, 7.757], [0.86, 9.287, 4.435], [7.108, 10.526, 0.04], [9.991, 3.795, 7.901], [4.739, 1.869, 9.645], [3.705, 6.741, 7.681], [1.813, 3.119, 3.51], [6.57, 5.346, 9.101], [9.695, 9.947, 0.583], [8.973, 4.46, 10.143], [0.52, 6.326, 0.271], [2.92, 9.306, 7.796], [8.395, 2.912, 3.279]], "Ta": [[0.163, 4.845, 9.619], [6.634, 2.671, 3.855]]}}, "run_times": ["melt and quench on the learned potential PET-MAD-S 1.6 (with VASP's single points, to correct its pressure), 6 runs (97 to 101 atoms): 7,076 to 10,209 s each on 4 vCPUs (AMD EPYC).", "r²SCAN+rVV10 relaxation in VASP, 6 runs (97 to 101 atoms): 351 to 631 s each on 16 vCPUs (AMD EPYC).", "r²SCAN response to a field in VASP, 4 runs (97 to 101 atoms): 852 to 1,841 s each on 16 vCPUs (AMD EPYC, Intel Xeon).", "r²SCAN+rVV10 force constants in VASP, 4 runs (97 to 101 atoms): 572 to 919 s each on 16 vCPUs (AMD EPYC).", "r²SCAN+rVV10 elastic constants in VASP, 6 runs (97 to 101 atoms): 888 to 3,008 s each on 16 vCPUs (AMD EPYC).", "HSE06 levels in VASP, 4 runs (97 to 101 atoms): 273 to 450 s each on 16 vCPUs (AMD EPYC).", "r²SCAN optical spectrum in VASP, 4 runs (97 to 101 atoms): 475 to 1,013 s each on 16 vCPUs (AMD EPYC)."]}